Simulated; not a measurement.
{"formula": "Ni2HfSn", "space_group": "Fm-3m", "property": "relaxed structure and ground state", "method": {"name": "r²SCAN+D4", "program": "dft", "in_general": "The crystal is relaxed with density functional theory in a plane-wave PAW code, using r²SCAN+D4, with spin. That is r²SCAN, a meta-GGA functional, with the D4 correction for dispersion forces. DFT starts from a learned potential's guess (PET-MAD or PET-OMat) where that lies near the starting structure, and from the starting structure too where the guess goes far. A few collinear magnetic orders are tried wherever a moment survives, and the relaxation keeps the starting symmetry unless such an order lowers it. All this is at 0 K, for perfectly ordered crystals, without zero-point energy, spin–orbit coupling or a Hubbard U. D4 adds an attraction between pairs of atoms, whose strength goes by their elements, their numbers of neighbours and their estimated charges, and a term for triples. For many elements the pairs' strength can change abruptly with the number of neighbours, which put steps of up to 40 meV per atom in the energies of their measured crystals as we scaled the cells. Such steps turned up with Be, Na, Mg, K, Ca, Cr, Mn, Fe, Co, Ni, Rb, Sr, Tc, Ru, Pd, In, Sn, Cs, Ba, Eu, Re, Os, Tl and Pb, though seldom with some of them. Smaller ones, of up to about 7 meV per atom, also turned up with some of the other elements, most often Mo and W.", "caveats": ["Grey tin, the reference for Sn, really lies about 0.02 eV per atom below white tin, the metal (Mehl et al., arXiv:2010.07168), and r²SCAN makes that 0.13. So a metal's formation energy can be about 0.1 eV too high for each Sn atom, as our fit to measured intermetallics also finds, with a wide scatter. That changes its energy above competing phases only as far as elemental Sn is one of those competing phases."]}, "notes": ["Grey tin, the reference for Sn, really lies about 0.02 eV per atom below white tin, the metal (Mehl et al., arXiv:2010.07168), and r²SCAN makes that 0.13. So a metal's formation energy can be about 0.1 eV too high for each Sn atom, as our fit to measured intermetallics also finds, with a wide scatter. That changes its energy above competing phases only as far as elemental Sn is one of those competing phases.", "The dispersion term of r²SCAN+D4 can change abruptly with an atom's number of neighbours. As we scaled measured crystals' cells, this put steps of up to 12 meV per atom in the energies of some with Ni, and of up to 7 meV per atom in the energies of some with Sn. We didn't check this crystal or its elements' references for such a step. One could make its cell and energy wrong."], "values": {"volume_Å3_per_atom": 14.99, "density_g_per_cm3": 11.48, "formation_energy_eV_per_atom": -0.485, "band_gap_eV": 0.0, "magnetic_order": "none"}, "structure": {"cell": {"a": 6.213}, "sites": [["Ni", "8c", 0.25, 0.25, 0.25], ["Hf", "4a", 0, 0, 0], ["Sn", "4b", 0.5, 0.5, 0.5]], "relaxed_in": "r²SCAN+D4", "starting_structure": "a measured one from the Crystallography Open Database", "before_relaxation": {"space_group": "Fm-3m", "cell": {"a": 6.24}, "sites": [["Ni", "8c", 0.25, 0.25, 0.25], ["Hf", "4a", 0, 0, 0], ["Sn", "4b", 0.5, 0.5, 0.5]]}}, "measured": ["Measured at an unlisted temperature: a = 6.240 Å (Journal of Magnetism and Magnetic Materials 30, 374, 1983; COD 1523151). The relaxed volume is 1.3% smaller."], "notes_on_the_results": {"notes": ["Relaxed Ni₂HfSn: space group Fm-3m, 4 atoms in the primitive cell, 14.99 Å³ per atom, 11.48 g/cm³", "Neighbours: Ni has 4 Hf at 2.69 Å, 4 Sn at 2.69 Å and 6 Ni at 3.11 Å. Hf has 8 Ni at 2.69 Å and 6 Sn at 3.11 Å. Sn has 8 Ni at 2.69 Å and 6 Hf at 3.11 Å.", "Formation energy: −0.485 eV per atom, from ferromagnetic fcc Ni (space group Fm-3m), hcp Hf (space group P6_3/mmc) and grey Sn (space group Fd-3m).", "Magnetism: no moments. No lower state came from starting with parallel spins.", "Band gap (r²SCAN+D4): none, so it is a metal. The density of states at the Fermi level, averaged over about 0.1 eV, is 0.47 per eV per atom."]}, "run_times": {"this_calculation": ["r²SCAN+D4 single point, 4 runs (4 atoms): from 4 s (5×5×5 k-mesh, spin-polarised) to 6 s (8×8×8 k-mesh, light settings) on 4 vCPUs (Intel Xeon), summing to 20 s.", "r²SCAN+D4 relaxation, 2 runs (4 atoms): 8 s (9×9×9 k-mesh, 5 steps) and 16 s (15×15×15 k-mesh, 4 steps) on 4 vCPUs (Intel Xeon).", "r²SCAN+D4 single point with band energies (4 atoms, 9×9×9 k-mesh, bands at 132 k-points): 11 s on 4 vCPUs (Intel Xeon).", "Together these used 3.7 vCPU-minutes."]}}